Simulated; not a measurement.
{"formula": "RbHg2Se2I", "space_group": "Cmcm", "property": "orbital make-up of the electronic states", "method": {"name": "r²SCAN+rVV10, with Löwdin's projections of the states", "program": "our DFT code", "known_error": "In our tests on 61 crystals, our DFT code and VASP agreed within 0.05 eV on a centre and 1 point on a share nine times in ten, but another choice of orbitals often changes a share by 10 to 60% of itself, and typically moves a centre by 0.1 eV, or by 0.3 for an early metal's d and 0.7 for a metal's p."}, "notes": ["Our DFT code projects the states on free atoms' orbitals, made orthogonal by Löwdin's method, and our own script averages over energy, so counts and shares are approximate.", "A shell's centre is the mean energy of the middle 80% of its filled states, over all its element's atoms, and its marks are the means around their 10% and 90% points. Its count includes its share of the bonds, so a formally empty shell has one too.", "Energies are from the valence-band top, and states are counted down to −17 eV. A shell may have gaps between its marks, so its centre is a mean and needn't be a level. Weight in a distant band can pull a mark far out, and the centre too.", "The shares of the highest filled and the lowest empty state are means over any states that are degenerate with them. Those within 0.3 eV can differ, since a flatter band nearby can outweigh that state.", "These states are calculated without spin–orbit coupling, which would split Hg 5d, I 5p, Rb 4p and Se 4p.", "The remaining notes are on the crystal's structure and ground state.", "The gap in r²SCAN+rVV10 is typically 20 to 30% too narrow, by our tests."], "caution": "Some of these results are doubtful; see the notes after them.", "values": {"filled_shells": {"Rb 4p": {"electrons_per_atom": 6.0, "centre_eV": -9.79, "lower_mark_eV": -9.9, "upper_mark_eV": -9.7}, "Hg 5d": {"electrons_per_atom": 9.9, "centre_eV": -6.24, "lower_mark_eV": -6.9, "upper_mark_eV": -5.7}, "Se 4p": {"electrons_per_atom": 4.9, "centre_eV": null, "lower_mark_eV": null, "upper_mark_eV": -0.3}, "I 5p": {"electrons_per_atom": 5.8, "centre_eV": -0.8, "lower_mark_eV": -1.5, "upper_mark_eV": -0.4}}, "shares_within_0.3_eV_of_the_valence_band_top_percent": {"Se 4p": 74, "I 5p": 18, "Hg 5d": 5, "the rest": 3}, "shares_within_0.3_eV_of_the_conduction_band_bottom_percent": {"Se 4p": 47, "Hg 5d": 4, "the rest": 49}, "shares_of_the_highest_filled_state_percent": {"Se 4p": 79, "I 5p": 11, "Hg 5d": 6, "the rest": 3}, "shares_of_the_lowest_empty_state_percent": {"Se 4p": 45, "Hg 5d": 8, "the rest": 47}}, "structure": {"cell": {"a": 17.48, "b": 7.237, "c": 7.105}, "sites": [["Rb", "4c", 0, 0.1968, 0.25], ["Hg", "8e", 0.3184, 0, 0], ["Se", "8g", 0.1909, 0.2624, 0.25], ["I", "4c", 0, 0.6987, 0.25]], "relaxed_in": "r²SCAN+rVV10", "starting_structure": "a calculated one from the Alexandria database"}, "ground_state": {"method": "r²SCAN+rVV10", "program": "our DFT code", "energy_above_hull_meV_per_atom": 78, "magnetic_order": "none"}, "notes_on_the_results": {"notes": ["Part of Se 4p lies far down, among the s bands, which pull its lower mark down to −5.1 eV, and can pull its centre too, which comes out at −1.71 eV, so neither is given as a value.", "The highest energy at which Rb 4p holds most of the states is −9.60 eV, and the next band begins 2.20 eV above that.", "The rest of the states lies in shells that aren't named, such as most elements' outer s, or in no orbital, as between the atoms. At the conduction-band bottom it is so large that the named shells are a poor description. Most metals' empty p shells aren't projected on, so their neighbours' counts and shares take in part of that weight.", "The remaining notes are on the crystal's structure and ground state.", "The crystal's relaxation began in space group P2_1/m with 12 atoms in the primitive cell, and ended within 0.03 Å of the higher symmetry of space group Cmcm."]}, "run_times": {"this_property": ["Our DFT code, r²SCAN+rVV10 single point with density of states (12 atoms, 48 k-points, 504-point k-mesh for the density of states): 74 s on 16 vCPUs (Intel Xeon)."]}}